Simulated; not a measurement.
{"formula": "BaSr2F6", "space_group": "I4/mmm", "property": "point defect", "of": {"defect": "Sr vacancy"}, "method": {"name": "r²SCAN supercell at one k-point, searched from several starting structures in PBEsol, corrected for its size, and set against HSE06's band edges", "program": "VASP 6.6.1, with our DFT code for the band edges and the permittivity, and pydefect 0.10.1 for the correction"}, "notes": ["Each charge's spin was chosen at a k-point that splits degenerate levels, and in PBEsol unless another came close there, so a higher one may be the true one.", "The remaining notes are on the crystal's structure and ground state.", "The gap of a halide in r²SCAN is typically 25 to 35% too narrow, by our tests."], "caution": "Some of these results are doubtful; see the notes after them.", "structure": {"cell": {"a": 4.177, "c": 17.895}, "sites": [["Ba", "2a", 0, 0, 0], ["Sr", "4e", 0, 0, 0.3295], ["F", "4d", 0, 0.5, 0.25], ["F", "8g", 0, 0.5, 0.0904]], "relaxed_in": "r²SCAN", "starting_structure": "a calculated one from the Alexandria database"}, "values": {"stable_charges": null, "transition_levels": null, "formation_energy_with_fermi_level_at_valence_band_top_eV": null, "formation_energy_with_fermi_level_in_mid_gap_eV": null}, "ground_state": {"method": "r²SCAN", "program": "our DFT code", "energy_above_hull_meV_per_atom": 14, "magnetic_order": "none"}, "notes_on_the_results": {"notes": ["Charges from +4 to −2 were calculated, in a supercell of 81 atoms whose images lie 12.5 Å apart. There, at one mean-value k-point, away from Γ, VASP relaxed 40 defect structures with PBEsol, and then, with r²SCAN, the best at each charge that the defect held. A relaxation stops, often at its first step in the second functional, once it is predicted to gain under 4 meV more in the first or 8 meV in the second, and that gain is counted. One that runs out of steps may have up to 50 meV left. The size correction (after Kumagai and Oba) uses a static permittivity of 7.1.", "The band edges are HSE06's, by our DFT code, 8.7 eV apart. Aligned by the mean electrostatic potential, HSE06's valence-band top lies 1.03 eV below r²SCAN's, and its conduction-band bottom 0.41 eV above r²SCAN's, whose gap is 7.23 eV with the supercell's settings. Unless it is said below, a deep level stays put while those edges move, so its depth changes by that edge's shift.", "The defect's levels aren't settled, since at a charge of +1 a run didn't finish or didn't settle.", "The study goes on without counting those runs of the defect, so none of the numbers below is settled. As the Fermi level rises through the gap, the defect's charge goes from 0 to −1, then −2. (0/−1) isn't settled: it comes out 0.25 eV above the valence-band top and 8.41 eV below the conduction-band bottom, but would move towards the trapped hole's level by as much as that one is too deep. The crossing (0/−2) doesn't depend on that, and lies 1.71 eV above the valence-band top. (−1/−2) lies 3.17 eV above the valence-band top and 5.49 eV below the conduction-band bottom: its hole traps itself on a pair of F that were 3.20 Å apart. That comes from the closed shell's own orbital, counted from the band edge, which avoids the self-interaction that spreads such a carrier. This level moves with that edge, so HSE06's shift is no part of its depth.", "At a charge of −2, its 8 nearest F (at first 2.53 Å away) move about 0.35 Å outwards. At a charge of 0, with two unpaired electrons and 59% of the atoms' spin on three F, its 8 nearest F (at first 2.53 Å away) move by up to 0.3 Å outwards and 0.3 Å inwards. At a charge of −1 the defect has the trapped hole. It is shared by two F, which close from 3.20 to 2.04 Å and hold 54% and 42% of its orbital.", "Formation energy, not settled: −0.77 eV with the Fermi level in mid-gap (4.47 eV at the valence-band top and −9.44 eV at the conduction-band bottom), under the conditions of growth that favour the defect most, with a chemical potential, counted from the element at 0 K, of −10.54 eV for Sr, in equilibrium with F₂ gas at 1000 K and 1 bar and solid SrF₂ from the Materials Project. Under the conditions that favour it least, it costs 10.37 eV more. Where the energy is below zero, the defect would form until it had moved the Fermi level. These energies put the crystal 14 meV per atom above its competing phases of other formulas, which is within the functional's error, so it is taken as level with them, which narrows the chemical potentials' range or fixes them.", "At a charge of −1 the defect can capture an electron from the conduction-band bottom, which frees 5.49 eV. Its luminescence isn't settled, since its levels aren't, so these numbers are only for information. The atoms then move, by 5.2 amu^½ Å in mass-weighted distance, and give 2.86 eV to phonons, so the emission peaks at 2.63 eV. Of that relaxation, 0.51 eV is the correction for the cell's size, mostly for the ions' polarisation beyond it. The motion and its forces are only those within the cell. By the forces that set off that motion, the phonons' mean energy is 44 meV, and so the Huang–Rhys factor is 65. That makes the band 0.84 eV wide at half its height in the cold, and 1.01 eV at 300 K. The two states' parabolas cross 0.60 eV up, which is the classical barrier to capture without light. Any error in HSE06's gap passes into these energies.", "At a charge of +2, +1 and 0 at least one starting structure didn't settle, or rearranged the whole cell, and is left out. At a charge of 0 or above, the vacancy's holes can bond the anions around it in many ways. So further starting structures brought those anions together, or moved one towards the empty site. The most promising new structures, if any, were also relaxed in r²SCAN, and count where it finds them clearly lower. A still lower one isn't ruled out. At a charge of +1, r²SCAN's own state would be stable. It is left out, since this method can't put a further hole's energy on the same footing as the trapped first one's, so the defect may well turn positive.", "These further numbers aren't settled. A state at a charge of +1 isn't counted, since this method can't put a further, loosely held hole on the same footing as the trapped first one. If it is counted, then by r²SCAN's own states, at +2, +1, 0, −1 and −2, without the trapped one, (+1/0) lies 0.62 eV above the valence-band top."], "on_the_method": {"known_error": "This sort of defect wasn't checked systematically, but donors' levels deeper than 0.1 eV were 0.4 eV from measured ones on average, and anion vacancies' 0.6 eV; formation energies were 0.5 eV off for Schottky and Frenkel pairs, nearly all in halides, and a like calculation of neutral oxygen vacancies was 0.8 eV off."}}, "run_times": {"this_property": ["Our DFT code, r²SCAN single point (9 atoms, 64 k-points): 6 s on 4 vCPUs (AMD EPYC).", "Our DFT code, HSE06 single point with band energies (9 atoms, 75 k-points, bands at 4 k-points): 39 s on 16 vCPUs (AMD EPYC).", "Our DFT code, r²SCAN single point with band energies (9 atoms, 147 k-points, bands at 4 k-points): 7 s on 4 vCPUs (AMD EPYC).", "Our DFT code, r²SCAN DFPT Γ-point phonons, permittivity and Born charges with their ground state (9 atoms, 64 k-points, further k-points of its own for the field's response): 15 s on 16 vCPUs (AMD EPYC).", "pydefect, finite-size charge corrections, 41 runs: 2 to 3 s each on 4 vCPUs, summing to 91 s.", "Its runs, timed or not, include those on the perfect crystal, and any on an element, but not those behind its hull of competing phases."]}}